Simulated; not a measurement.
{"material": "amorphous Al₆₅La₂₀Hf₉Zr₆ oxide", "family": "amorphous high-κ oxides", "design": {"base": "Al", "second": "Hf", "second_percent": 9, "third": "Zr", "third_percent": 6, "fourth": "La", "fourth_percent": 20, "nitrogen": 0}, "nominal_atomic_percent": {"Al": 25.24, "Hf": 3.5, "La": 7.77, "O": 61.17, "Zr": 2.33}, "method": "One cell of this glass, which learned potentials quenched from the melt and DFT then relaxed. One cell's values scatter about the glass's. Springs kept the hot anions from pairing. So fast a quench leaves more disorder than a real glass has, and the composition may really crystallise or unmix. VASP then calculated the cells in r²SCAN+rVV10 at one k-point, without spin. A cell counts as relaxed if no force is over 0.15 eV/Å. A learned potential proposes how the ions follow a strain or a field, and directions in which it slides are pinned. That can leave one cell's modulus a fifth too high. The moduli are Voigt's averages, an upper bound. Neighbours are counted within 1.32 times the cation's usual distance to its three nearest anions, and their means are over the cations. The mean bond length averages each kind of bond's median. The formation energy is from the elements' crystals and molecules, whose runs had their own cutoff and k-meshes, with no correction. The electrons' responses are plain r²SCAN's. The spectrum is of independent electrons on a finer mesh, with the empty bands raised by HSE06's shift. Tauc's line is fitted where α is 30,000 to 200,000 per cm, and no gap is given where it ends well below the cells' lowest transitions. The index is at 633 nm, from ε∞ in a finite field, with that spectrum's dispersion.", "check_against_measurements": {"summary": "Against measurements on dense films and bulk glasses of oxides and oxynitrides, this method's mean error, and its root-mean-square error in a change, were: density 1% low and 5% (45 cases); Young's modulus 18% low and 21% (29 cases); index 1% high and 3% (34 cases); dielectric constant κ 3% low and 37% (76 cases); Tauc gap 13% low and 23% (31 cases, and 1 with no value). Over amorphous materials of all sorts, they were 1% high and 2% for 50 bond lengths, and 1% high and 13% for 53 coordination numbers. No formation energy or thermal conductivity was compared.", "properties": {"density": {"bar": "met", "least_change_taken_as_resolved": "12%"}, "Young's modulus": {"bar": "missed, with an error in a change of 21% (23% among films), against a bar of 11% and 64% for predicting no change", "least_change_taken_as_resolved": "26%"}, "refractive index": {"bar": "missed, with an error in a change of 4.1% among films, against a bar of 3.5% and 19% for predicting no change", "least_change_taken_as_resolved": "7%"}, "dielectric constant κ": {"bar": "missed, with an error in a change of 37% (45% among films), against a bar of 15% and 90% for predicting no change", "least_change_taken_as_resolved": "57%"}, "Tauc gap": {"bar": "missed, with an error in a change of 23%, against a bar of 9% and 39% for predicting no change", "least_change_taken_as_resolved": "26%"}, "mean bond length": {"bar": "missed, with an error in a change of 2.7% among films, against a bar of 2% and 22% for predicting no change", "least_change_taken_as_resolved": "4%"}, "mean coordination number": {"bar": "missed, with an error in a change of 13% (15% among films), against a bar of 10% and 69% for predicting no change", "least_change_taken_as_resolved": "17%"}}}, "atoms_in_the_cell": {"Al": 26, "Hf": 4, "La": 8, "O": 63, "Zr": 2}, "density_g_per_cm3": 4.911, "youngs_modulus_gpa": 133.155, "mean_coordination": 5.35, "mean_bond_length_angstrom": 2.061, "formation_energy_ev_per_atom": -3.434, "bulk_modulus_gpa": 113.926, "shear_modulus_gpa": 51.009, "failures": [], "structure_from_the_learned_potential": {"cubic_cell_side_angstrom": 10.788, "positions_angstrom": {"Al": [[6.379, 6.506, 8.454], [8.513, 1.441, 9.07], [1.998, 2.668, 8.384], [4.795, 9.247, 4.005], [9.106, 8.027, 1.636], [9.309, 2.386, 3.958], [2.656, 0.563, 0.812], [5.81, 6.882, 2.73], [1.372, 0.558, 3.973], [4.426, 8.953, 7.137], [2.616, 6.943, 8.379], [4.13, 1.5, 4.195], [4.727, 5.947, 5.974], [9.582, 9.785, 3.728], [4.883, 2.69, 1.313], [6.56, 3.643, 8.084], [9.142, 4.508, 6.267], [2.224, 4.822, 5.891], [10.709, 9.638, 10.062], [9.9, 6.757, 8.131], [9.839, 4.006, 8.719], [10.434, 1.854, 6.709], [1.937, 10.598, 7.417], [4.239, 4.453, 9.62], [4.276, 3.32, 6.54], [2.265, 3.813, 0.514]], "Hf": [[7.582, 9.109, 9.628], [4.145, 7.919, 10.636], [4.993, 1.001, 9.181], [0.403, 6.519, 0.097]], "La": [[6.37, 3.947, 4.027], [7.579, 7.642, 5.505], [7.858, 4.564, 0.584], [6.802, 0.439, 6.032], [1.496, 7.842, 5.076], [10.299, 5.468, 3.26], [10.34, 1.555, 1.138], [6.694, 10.699, 1.805]], "O": [[3.492, 8.465, 8.635], [2.908, 6.325, 6.697], [9.416, 6.338, 1.265], [3.843, 4.542, 5.208], [9.201, 0.031, 9.961], [5.556, 6.402, 4.48], [6.364, 10.627, 10.195], [9.943, 3.07, 5.52], [9.22, 3.423, 2.508], [1.786, 2.201, 0.866], [10.751, 1.507, 3.547], [2.8, 9.425, 6.424], [2.595, 1.308, 4.906], [5.144, 0.156, 3.681], [0.567, 0.41, 6.341], [1.005, 7.271, 2.798], [6.609, 2.601, 1.202], [7.678, 2.001, 4.42], [5.777, 4.497, 6.676], [5.454, 9.15, 5.634], [6.81, 1.904, 8.634], [8.925, 10.739, 2.401], [4.5, 2.719, 2.992], [9.021, 1.062, 7.405], [10.597, 8.526, 0.749], [5.387, 7.151, 7.116], [10.354, 5.16, 7.324], [4.671, 3.067, 8.403], [8.813, 9.986, 5.287], [0.679, 9.878, 8.457], [9.746, 5.469, 9.715], [0.563, 9.725, 3.848], [10.139, 7.86, 6.559], [1.096, 10.568, 0.272], [6.186, 4.895, 9.34], [4.226, 1.362, 0.296], [0.927, 6.852, 8.855], [6.915, 5.549, 2.401], [2.312, 0.181, 2.504], [2.193, 7.523, 0.348], [8.005, 6.632, 7.781], [1.036, 4.898, 1.068], [2.418, 3.879, 9.541], [9.117, 8.084, 3.392], [5.076, 10.503, 7.767], [8.294, 3.771, 7.657], [3.61, 9.663, 0.717], [0.245, 2.686, 8.169], [9.159, 2.817, 10.0], [3.806, 6.108, 9.379], [5.082, 2.082, 5.64], [7.788, 8.743, 0.801], [8.393, 5.351, 4.973], [2.755, 1.064, 8.435], [7.729, 9.517, 7.606], [1.019, 5.453, 4.908], [6.184, 8.578, 3.106], [4.075, 4.068, 0.579], [3.24, 8.574, 3.574], [2.495, 3.412, 6.886], [4.774, 6.929, 1.372], [6.106, 7.762, 9.652], [9.549, 8.388, 9.144]], "Zr": [[1.873, 8.88, 1.957], [9.745, 9.715, 7.233]]}}, "structure_relaxed_by_dft": {"cubic_cell_side_angstrom": 10.792, "positions_angstrom": {"Al": [[6.374, 6.505, 8.458], [8.503, 1.427, 9.076], [1.999, 2.673, 8.397], [4.8, 9.252, 4.016], [9.108, 8.042, 1.64], [9.313, 2.384, 3.957], [2.661, 0.561, 0.806], [5.801, 6.883, 2.73], [1.374, 0.557, 3.97], [4.433, 8.957, 7.145], [2.612, 6.948, 8.375], [4.137, 1.512, 4.203], [4.725, 5.957, 5.975], [9.584, 9.787, 3.736], [4.891, 2.693, 1.307], [6.567, 3.645, 8.092], [9.157, 4.506, 6.263], [2.228, 4.822, 5.887], [10.714, 9.642, 10.062], [9.898, 6.757, 8.138], [9.84, 4.008, 8.721], [10.445, 1.85, 6.715], [1.943, 10.591, 7.424], [4.237, 4.453, 9.627], [4.28, 3.331, 6.552], [2.264, 3.82, 0.529]], "Hf": [[7.586, 9.103, 9.625], [4.143, 7.921, 10.63], [5.0, 1.006, 9.19], [0.398, 6.536, 0.089]], "La": [[6.371, 3.956, 4.041], [7.589, 7.643, 5.517], [7.869, 4.553, 0.587], [6.802, 0.442, 6.047], [1.484, 7.841, 5.074], [10.31, 5.47, 3.244], [10.355, 1.534, 1.133], [6.686, 10.69, 1.802]], "O": [[3.486, 8.47, 8.639], [2.912, 6.331, 6.691], [9.416, 6.353, 1.257], [3.851, 4.544, 5.206], [9.2, 0.022, 9.967], [5.559, 6.414, 4.483], [6.394, 10.649, 10.192], [9.95, 3.061, 5.521], [9.221, 3.417, 2.502], [1.796, 2.202, 0.884], [10.744, 1.489, 3.545], [2.804, 9.42, 6.422], [2.591, 1.329, 4.895], [5.143, 0.158, 3.693], [0.564, 0.399, 6.346], [1.0, 7.269, 2.799], [6.616, 2.593, 1.166], [7.682, 2.012, 4.431], [5.77, 4.516, 6.696], [5.467, 9.158, 5.641], [6.812, 1.896, 8.603], [8.928, 10.722, 2.393], [4.515, 2.715, 2.989], [9.034, 1.055, 7.414], [10.598, 8.543, 0.754], [5.386, 7.161, 7.123], [10.358, 5.162, 7.329], [4.679, 3.071, 8.422], [8.807, 9.992, 5.291], [0.678, 9.874, 8.456], [9.744, 5.474, 9.714], [0.563, 9.726, 3.855], [10.138, 7.857, 6.561], [1.103, 10.58, 0.247], [6.192, 4.898, 9.352], [4.233, 1.359, 0.3], [0.926, 6.858, 8.858], [6.9, 5.542, 2.4], [2.305, 0.169, 2.498], [2.189, 7.534, 0.344], [8.004, 6.648, 7.797], [1.025, 4.909, 1.06], [2.418, 3.879, 9.559], [9.115, 8.087, 3.4], [5.08, 10.499, 7.785], [8.296, 3.778, 7.654], [3.632, 9.674, 0.706], [0.246, 2.689, 8.171], [9.156, 2.81, 9.998], [3.805, 6.106, 9.37], [5.082, 2.09, 5.648], [7.78, 8.734, 0.795], [8.4, 5.35, 4.973], [2.754, 1.066, 8.436], [7.738, 9.518, 7.608], [1.013, 5.458, 4.917], [6.176, 8.583, 3.101], [4.079, 4.069, 0.581], [3.246, 8.577, 3.578], [2.508, 3.431, 6.909], [4.761, 6.938, 1.375], [6.095, 7.767, 9.651], [9.557, 8.389, 9.154]], "Zr": [[1.889, 8.879, 1.963], [9.753, 9.721, 7.231]]}}, "run_times": ["melt and quench on the learned potential PET-MAD-S 1.6 (with VASP's single points, to correct its pressure), 6 runs (103 atoms): 5,715 to 5,945 s each on 4 vCPUs (AMD EPYC).", "r²SCAN+rVV10 relaxation in VASP, 6 runs (103 atoms): 387 to 1,584 s each on 16 vCPUs (AMD EPYC, Intel Xeon).", "r²SCAN response to a field in VASP, 4 runs (103 atoms): 1,110 to 2,257 s each on 16 vCPUs (AMD EPYC, Intel Xeon).", "r²SCAN response to a field in VASP (again, by damped steps, as the Born charges had missed their sum rule) (103 atoms): 2,574 s on 16 vCPUs (AMD EPYC).", "r²SCAN+rVV10 force constants in VASP, 4 runs (103 atoms): 737 to 1,438 s each on 16 vCPUs (AMD EPYC).", "r²SCAN+rVV10 elastic constants in VASP, 6 runs (103 atoms): 1,220 to 1,785 s each on 16 vCPUs (AMD EPYC, Intel Xeon).", "HSE06 levels in VASP, 4 runs (103 atoms): 136 to 233 s each on 16 vCPUs (AMD EPYC, Intel Xeon).", "r²SCAN optical spectrum in VASP, 4 runs (103 atoms): 617 to 1,193 s each on 16 vCPUs (AMD EPYC, Intel Xeon)."]}